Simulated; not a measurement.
{"molecule": "ZrBr2", "what": "How zirconium dibromide ionises, takes up an electron and breaks into ions, in the gas", "formula": "Br2Zr", "about": "Each species is calculated as one molecule in vacuum, in its lowest form found. Molecules are chosen to fill series, and some have never been made.", "series": ["The ions of MBr2, in the gas", "The ions of ZrBrX, in the gas", "The ions of ZrX2, in the gas", "The ions of ZrCp₂₋ₙBrₙ, in the gas", "The ions of ZrClₙBr2, in the gas", "The ions of ZrCl₂₋ₙBrₙ, in the gas", "The ions of ZrBrₙ, in the gas", "Ions by the loss of Br from MBr2, in the gas", "Ions by the loss of Br from ZrBrX, in the gas", "Ions by the loss of X from ZrBrX, in the gas", "Ions by the loss of X from ZrX2, in the gas", "Ions by the loss of Br from ZrClₙBr2, in the gas", "Ions by the loss of Br from ZrBrₙ, in the gas"], "method": {"program": "PySCF 2.15.1, with density fitting. Our own code converges most of its orbitals, by direct minimisation, moves the atoms, and does some of its sums in a faster order.", "structures": "Relaxed in ωB97X-D3(BJ) and def2-TZVP (def2-SVP on C and H past 12 atoms), with core potentials beyond Kr, and with diffuse s and p functions for an anion. Differences of its forces gave the harmonic vibrations. Hirshfeld's charges and spins rest on spherical, spin-restricted Hartree–Fock atoms in their ground configurations, with fractional fillings.", "search": "A neutral's shapes, conformers and spins were searched with the learned potential OrbMol-v2, and then with DFT. Each ion was relaxed in its likely spins, first in def2-SVP, from the neutral's structure, from forms that the potential proposed and, with up to 8 atoms, from stretched and bent ones. It's the lowest form that any start reached, even if its bonds changed. Other isomers weren't searched for, and may lie lower.", "energies": "Differences of single points on those structures, with all electrons and scalar relativity (X2C), in x2c-TZVPPall with diffuse s, p and d functions (on H, x2c-TZVPall with a diffuse s). Each electronic state is the lowest found in ωB97X-D3(BJ), and the other methods start from it. Open shells are unrestricted, and so is a singlet where that was found to lower it. The main method is ωB97M-V, whose VV10 term is added after convergence, and B2GP-PLYP is a double hybrid. Each species has the spin that is lowest in ωB97M-V, unless all three other functionals put another lower. PBE0, and r²SCAN more so, tend to spread a hole or an extra electron too widely, which makes such ions too stable. An anion counts only if it holds its electron, in ωB97M-V and at its own structure, since the energy of one that doesn't depends on the basis.", "CCSD(T)": "On BHandHLYP's determinant of the same state, in x2c-QZVPPall with diffuse s to f functions (on H, x2c-TZVPPall with diffuse s and p). The empty orbitals are cut to the natural ones with fillings over about 10⁻⁴, and MP2 adds the rest. The valence is correlated, with the outer core of groups 1 to 12 and the filled d shell of groups 13 and 14. It isn't extrapolated to a complete basis.", "shared_terms": "Every method's value includes the same spin–orbit shift, from two-component X2C with Boettger's screening, in a split-valence basis, with 30% exact and 70% non-collinear Slater exchange, whose spin part is scaled where a transition metal's spin would otherwise change. In tests that scaling itself lowered a state by up to 0.14 eV (2% of an ionisation energy), and which states had it isn't recorded. The shift can also miss much of a degenerate level's lowering, which matters most in small radicals of heavy metals. Adiabatic values and thresholds are for 0 K, with the same unscaled zero-point energies. Vertical ones have none. An affinity is positive where the anion lies below the neutral.", "neutrals_whose_search_was_refined_in_PBE0-D3(BJ)_in_dft": ["ZrBr2", "ZrBr"]}, "checks_against_measurements": ["On 24 measured vertical ionisation energies of transition metals' compounds (d⁰ and d¹⁰ halides and oxides, metallocenes and two carbonyls), ωB97M-V is off by a mean of 0.22 eV (2.3%), which passes the limit of 5% that was set beforehand, as do its trends. Its mean signed error is -0.7%, and its largest is 0.64 eV. Its differences between related molecules are 32% off, and 27 of the 30 that are clearly not zero have the right sign. The other methods' mean errors are PBE0-D3(BJ) 3.5% on 24, r²SCAN-D4 4.2% on 24, B2GP-PLYP-D3(BJ) 4.2% on 24, CCSD(T) 1.6% on 16.", "On 23 measured adiabatic ionisation energies of transition metals' compounds (small oxides, carbonyls, Cp compounds and three monofluorides), ωB97M-V is off by a mean of 0.22 eV (2.9%), which passes the limit of 5% that was set beforehand, as do its trends. It had no case like this one, so this counts as unchecked.", "On 36 measured adiabatic electron affinities of transition metals' compounds (mostly oxides and carbonyls, with only two halides), ωB97M-V is off by a mean of 0.20 eV (9.8%), which passes the limit of 12% that was set beforehand, as do its trends. It had no case like this one, so this counts as unchecked.", "On 14 measured vertical detachment energies (two thirds of them of metal halides' closed-shell anions), ωB97M-V is off by a mean of 0.13 eV (2.7%), but that is too few to judge. It gave no value for 1 more. Its mean signed error is -2.0%, and its largest is 0.22 eV. Its differences between related molecules are 17% off, and 5 of the 5 that are clearly not zero have the right sign. The other methods' mean errors are PBE0-D3(BJ) 11.1% on 14, r²SCAN-D4 15.0% on 14, B2GP-PLYP-D3(BJ) 5.4% on 14, CCSD(T) 1.2% on 14.", "On 16 measured thresholds of dissociative ionisation (of halomethanes, three hydrides and three carbonyls), ωB97M-V is off by a mean of 0.25 eV (2.1%), which passes the limit of 3% that was set beforehand, as do its trends. It had no case like this one, so this counts as unchecked.", "Vertical affinities and the other thresholds have no check of their own."], "check_of_the_search": "120 of these molecules, of up to 25 atoms, were drawn at random and calculated again from other starts, with twice the search. Of 63 main-group ones, 59 kept their ionisation energies and adiabatic affinity within 0.05 eV (about 0.5% of an ionisation energy), and in 1 a value changed by over 0.2 eV or only one search found the ion. Of 57 with a transition metal, 54 kept their ionisation energies and adiabatic affinity within 0.05 eV (about 0.5% of an ionisation energy), and in none a value changed by over 0.2 eV or only one search found the ion.", "check_in_a_second_code": "Psi4 1.11 repeated ωB97M-V's single points for 56 small molecules drawn at random, from its own first guess and with no search for the electronic state. Of 99 adiabatic ionisation energies and affinities, 88 agree within 0.02 eV (about 0.2% of an ionisation energy, or 1% of an affinity), and 9 differ by over 0.1 eV. In 8 of those Psi4's total energies are the higher, as they would be if it stopped in a higher state. The median difference is 0.3 meV. ", "doubts": ["Some of these results are doubtful; see the notes after them."], "ionisation": {"vertical_ionisation_energy": {"eV": {"ωB97M-V": 7.39, "PBE0-D3(BJ)": 7.45, "r²SCAN-D4": 7.49, "B2GP-PLYP-D3(BJ)": 7.43, "CCSD(T)": 7.51}, "agreement": "They agree on its sign, and span 0.12 eV (2% of ωB97M-V's).", "of_which_eV": {"spin–orbit": 0.0}}, "adiabatic_ionisation_energy": {"eV": {"ωB97M-V": 7.15, "PBE0-D3(BJ)": 7.12, "r²SCAN-D4": 7.1, "B2GP-PLYP-D3(BJ)": 7.12, "CCSD(T)": 7.18}, "agreement": "They agree on its sign, and span 0.08 eV (1% of ωB97M-V's).", "of_which_eV": {"zero-point": 0.01, "spin–orbit": 0.0}}, "the_ion's_relaxation_from_the_neutral's_structure_in_ωB97M-V_eV": -0.26, "the_orbital_that_is_emptied_in_ωB97M-V": {"percent_on": {"Zr 4d": 92, "beyond the free atoms' filled and partly filled shells": 6}, "rms_radius_Å": 1.3, "without_that_electron_it_is_a": "doublet"}}, "attachment": {"vertical_electron_affinity": {"eV": {"ωB97M-V": 1.49, "PBE0-D3(BJ)": 1.28, "r²SCAN-D4": 1.3, "B2GP-PLYP-D3(BJ)": 1.39, "CCSD(T)": 1.53}, "agreement": "They agree on its sign, and span 0.25 eV (17% of ωB97M-V's).", "of_which_eV": {"spin–orbit": 0.02}}, "adiabatic_electron_affinity": {"eV": {"ωB97M-V": 1.64, "PBE0-D3(BJ)": 1.34, "r²SCAN-D4": 1.19, "B2GP-PLYP-D3(BJ)": 1.53, "CCSD(T)": 1.66}, "agreement": "They agree on its sign, and span 0.47 eV (29% of ωB97M-V's).", "of_which_eV": {"zero-point": 0.0, "spin–orbit": 0.02}}, "anion's_vertical_detachment_energy": {"eV": {"ωB97M-V": 1.67, "PBE0-D3(BJ)": 1.39, "r²SCAN-D4": 1.23, "B2GP-PLYP-D3(BJ)": 1.55, "CCSD(T)": 1.67}, "agreement": "They agree on its sign, and span 0.44 eV (26% of ωB97M-V's).", "of_which_eV": {"spin–orbit": 0.02}}, "the_ion's_relaxation_from_the_neutral's_structure_in_ωB97M-V_eV": -0.15, "the_extra_electron's_orbital_in_the_relaxed_anion_in_ωB97M-V": {"percent_on": {"Zr 5s": 60, "Zr 4d": 38}, "rms_radius_Å": 2.2, "without_that_electron_it_is_a": "triplet"}}, "breaking": {"a_threshold_is": "The least energy that an electron has to bring, for two parts at rest in their lowest forms. An ion can appear later than that, since no barrier or rate of breaking is calculated, and attachment happens only at the molecule's resonances, which aren't calculated either. A negative threshold means that the step gives out energy. To break a bond into neutrals or an ion pair, an electron usually has to excite the molecule first, which can take several eV more than the energy given. Only the breaks that are listed were calculated, and another, such as one within a ligand or the loss of H2 or HX, may need less.", "breaks": [{"parts": [{"species": "ZrBr", "name": "zirconium monobromide", "spins": {"ZrBr": "quartet", "ZrBr⁺": "triplet", "ZrBr⁻": "triplet"}, "in_ωB97M-V_eV": {"adiabatic ionisation energy": 6.49, "adiabatic electron affinity": 1.18}}, {"species": "Br", "name": "bromine atom", "spins": {"Br": "doublet", "Br⁺": "triplet", "Br⁻": "singlet"}, "in_ωB97M-V_eV": {"adiabatic ionisation energy": 11.71, "adiabatic electron affinity": 3.23}}], "thresholds": [{"bond dissociation energy at 0 K": "ZrBr2 → ZrBr + Br", "eV": {"ωB97M-V": 4.61, "PBE0-D3(BJ)": 4.62, "r²SCAN-D4": 4.64, "B2GP-PLYP-D3(BJ)": 4.81, "CCSD(T)": 4.78}, "agreement": "They agree on its sign, and span 0.20 eV (4% of ωB97M-V's).", "of_which_eV": {"zero-point": -0.02, "spin–orbit": -0.15}}, {"dissociative ionisation": "e⁻ + ZrBr2 → ZrBr⁺ + Br + 2 e⁻", "eV": {"ωB97M-V": 11.11, "PBE0-D3(BJ)": 11.19, "r²SCAN-D4": 11.26, "B2GP-PLYP-D3(BJ)": 11.23, "CCSD(T)": 11.23}, "agreement": "They agree on its sign, and span 0.15 eV (1% of ωB97M-V's).", "of_which_eV": {"zero-point": -0.02, "spin–orbit": -0.15}, "dissociation_energy_of_ZrBr2⁺_into_these_in_ωB97M-V_eV": 3.96}, {"dissociative ionisation": "e⁻ + ZrBr2 → ZrBr + Br⁺ + 2 e⁻", "eV": {"ωB97M-V": 16.32, "PBE0-D3(BJ)": 16.37, "r²SCAN-D4": 16.46, "B2GP-PLYP-D3(BJ)": 16.48, "CCSD(T)": 16.45}, "agreement": "They agree on its sign, and span 0.16 eV (1% of ωB97M-V's).", "of_which_eV": {"zero-point": -0.02, "spin–orbit": -0.2}, "dissociation_energy_of_ZrBr2⁺_into_these_in_ωB97M-V_eV": 9.18}, {"dissociative attachment": "e⁻ + ZrBr2 → ZrBr⁻ + Br", "eV": {"ωB97M-V": 3.43, "PBE0-D3(BJ)": 3.63, "r²SCAN-D4": 3.71, "B2GP-PLYP-D3(BJ)": 3.68, "CCSD(T)": 3.43}, "agreement": "They agree on its sign, and span 0.28 eV (8% of ωB97M-V's).", "of_which_eV": {"zero-point": -0.02, "spin–orbit": -0.15}, "dissociation_energy_of_ZrBr2⁻_into_these_in_ωB97M-V_eV": 5.07}, {"dissociative attachment": "e⁻ + ZrBr2 → ZrBr + Br⁻", "eV": {"ωB97M-V": 1.38, "PBE0-D3(BJ)": 1.35, "r²SCAN-D4": 1.32, "B2GP-PLYP-D3(BJ)": 1.57, "CCSD(T)": 1.52}, "agreement": "They agree on its sign, and span 0.25 eV (18% of ωB97M-V's).", "of_which_eV": {"zero-point": -0.02, "spin–orbit": 0.01}, "dissociation_energy_of_ZrBr2⁻_into_these_in_ωB97M-V_eV": 3.02}, {"ion pair": "e⁻ + ZrBr2 → ZrBr⁺ + Br⁻ + e⁻", "eV": {"ωB97M-V": 7.87, "PBE0-D3(BJ)": 7.93, "r²SCAN-D4": 7.93, "B2GP-PLYP-D3(BJ)": 7.99, "CCSD(T)": 7.97}, "agreement": "They agree on its sign, and span 0.12 eV (2% of ωB97M-V's).", "of_which_eV": {"zero-point": -0.02, "spin–orbit": 0.0}}]}], "notes": ["In ωB97M-V the lowest dissociative ionisation here is e⁻ + ZrBr2 → ZrBr⁺ + Br + 2 e⁻, at 11.11 eV. It's the lowest in the other methods too.", "In ωB97M-V the lowest dissociative attachment here is e⁻ + ZrBr2 → ZrBr + Br⁻, at 1.38 eV. It's the lowest in the other methods too."]}, "structures": [{"species": "ZrBr2", "spin": "triplet", "⟨S²⟩_in_ωB97M-V": 2.0, "spins_relaxed": ["singlet", "triplet"], "electronic_energies_of_other_low_spins_over_this_one_eV": {"singlet": {"ωB97M-V": 0.08, "PBE0-D3(BJ)": 0.17, "r²SCAN-D4": 0.17, "B2GP-PLYP-D3(BJ)": 0.15, "note": "This is a mixture of spins (⟨S²⟩ is 0.88 in ωB97M-V), so the pure singlet's gap may differ much. It's probably about twice as large."}}, "in_ωB97X-D3(BJ)": {"parts": [{"part": "Zr", "count": 1, "Hirshfeld_charge_e": 0.43, "Hirshfeld_spin": 1.93}, {"part": "Br", "count": 2, "distances_Å": {"Zr–Br": 2.495}, "Hirshfeld_charge_e": -0.22, "Hirshfeld_spin": 0.04}], "angles_degrees": {"Br–Zr–Br": [148]}, "zero_point_energy_eV": 0.037, "harmonic_wavenumbers_cm⁻¹": "33 236 323", "atoms_Å": "Zr 0.000 0.000 0.000; Br 2.420 0.422 0.434; Br -2.102 0.711 -1.140"}}, {"species": "ZrBr2⁺", "spin": "doublet", "⟨S²⟩_in_ωB97M-V": 0.75, "spins_relaxed": ["doublet", "quartet"], "starts_relaxed": {"by the learned potential": 36, "by DFT": 8}, "in_ωB97X-D3(BJ)": {"parts": [{"part": "Zr", "count": 1, "Hirshfeld_charge_e": 0.97, "Hirshfeld_spin": 0.99}, {"part": "Br", "count": 2, "distances_Å": {"Zr–Br": 2.389}, "Hirshfeld_charge_e": 0.02, "Hirshfeld_spin": 0.01}], "angles_degrees": {"Br–Zr–Br": [112]}, "zero_point_energy_eV": 0.047, "harmonic_wavenumbers_cm⁻¹": "66 328 364", "atoms_Å": "Zr 0.000 0.000 0.000; Br 2.203 0.925 0.012; Br -1.477 1.244 -1.408"}}, {"species": "ZrBr2⁻", "spin": "doublet", "⟨S²⟩_in_ωB97M-V": 0.76, "spins_relaxed": ["doublet", "quartet"], "electronic_energies_of_other_low_spins_over_this_one_eV": {"quartet": {"ωB97M-V": 0.32, "PBE0-D3(BJ)": -0.07, "r²SCAN-D4": -0.22, "B2GP-PLYP-D3(BJ)": 0.27}}, "starts_relaxed": {"by the learned potential": 36, "by DFT": 14}, "in_ωB97X-D3(BJ)": {"parts": [{"part": "Zr", "count": 1, "Hirshfeld_charge_e": -0.26, "Hirshfeld_spin": 0.99}, {"part": "Br", "count": 2, "distances_Å": {"Zr–Br": 2.557}, "Hirshfeld_charge_e": -0.37, "Hirshfeld_spin": 0.01}], "angles_degrees": {"Br–Zr–Br": [180]}, "zero_point_energy_eV": 0.034, "harmonic_wavenumbers_cm⁻¹": "37 38 190 279", "atoms_Å": "Zr 0.000 0.000 0.000; Br -0.898 2.392 -0.096; Br 0.887 -2.397 0.095"}}], "notes_on_the_results": {"doubts": ["The methods disagree on the spin of ZrBr2⁻: the quartet is lower in PBE0-D3(BJ) and r²SCAN-D4, by up to 0.22 eV. The relaxed ZrBr2⁻ is taken as the doublet in every method.", "The doublet of ZrBr lies too close to its quartet to be sure of its spin.", "In the reference determinant of B2GP-PLYP-D3(BJ), ZrBr⁻ is a mixture of spins (⟨S²⟩ is 2.22, against 2.00 for a pure triplet), which makes B2GP-PLYP-D3(BJ) less sure.", "The lowest state of ZrBr2⁺ at the neutral's structure differs from the neutral's by more than one electron's orbital, so a spectrum's first strong band may be another's.", "In r²SCAN-D4 the vertical affinity is above the adiabatic one, by up to 0.10 eV in electronic energy, which a method's own lowest structures and states couldn't give. These are single points on ωB97X-D3(BJ)'s, so at least one of the two values is poor there."]}, "run_times": ["ωB97X-D3(BJ) relaxations of a neutral species, with its vibrations, and its single points in four functionals and with spin–orbit coupling, and its ions at that structure, its Hartree–Fock orbitals and its dipole in small fields, in PySCF, 3 runs (1 to 3 atoms): 18 to 858 s each on 4 vCPUs (AMD EPYC).", "CCSD(T) in a quadruple-zeta basis, in PySCF, 3 runs (3 atoms): 190 to 982 s each on 8 vCPUs (AMD EPYC).", "search over the ions' shapes, conformers and spins, with the learned potential OrbMol-v2 (3 atoms): 19 s on 4 vCPUs (Intel Xeon).", "ωB97X-D3(BJ) relaxations of a cation, with its vibrations, and its single points in four functionals and with spin–orbit coupling, in PySCF, 3 runs (1 to 3 atoms): 17 to 801 s each on 4 vCPUs (AMD EPYC).", "ωB97X-D3(BJ) relaxations of an anion, with its vibrations, and its single points in four functionals and with spin–orbit coupling, in PySCF, 3 runs (1 to 3 atoms): 22 to 1,510 s each on 4 vCPUs (AMD EPYC).", "CCSD(T) in a quadruple-zeta basis, in PySCF, 6 runs (1 to 2 atoms): 13 to 212 s each on 4 vCPUs (AMD EPYC, Intel Xeon)."]}